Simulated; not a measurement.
{"formula": "K3Sb2", "space_group": "C2/c", "property": "plasma frequency and Fermi velocity", "method": {"name": "r²SCAN+rVV10", "program": "The DFT code and BoltzTraP2 26.3.1", "known_error": "In our tests on 28 metals, its plasma frequencies missed the measured ones by 13% in the median and were mostly too high, most of all in the magnets Fe and FeSn, at 1.7 and 2.6 times the measured."}, "notes": ["BoltzTraP2 interpolated the bands from 1248 irreducible k-points. The sums over the Fermi surface are at 300 K, without spin–orbit coupling. The plasma frequency is Drude's, unscreened. All electrons are taken to have one mean free path λ, which isn't calculated. Correlations that make electrons heavier are left out."], "structure": {"cell": {"a": 9.179, "b": 9.42, "c": 9.202, "beta": 105.82}, "sites": [["K", "4e", 0, 0.1599, 0.25], ["K", "8f", 0.2097, 0.4518, 0.9857], ["Sb", "8f", 0.0981, 0.2177, 0.6576]], "relaxed_in": "r²SCAN+rVV10", "starting_structure": "a calculated one, made by putting other elements into a structure from the Materials Project or the Crystallography Open Database and relaxing it with the learned potential PET-OMat"}, "values": {"plasma_frequency_eV": 1.5, "rms_fermi_velocity_1e5_m_per_s": 2.08, "resistivity_times_mean_free_path_1e-16_ohm_m2": 48.6, "lowest_plasma_frequency_eV": 1.29, "highest_plasma_frequency_eV": 1.71, "resistivity_times_mean_free_path_along_best_axis_1e-16_ohm_m2": 39.5, "resistivity_times_mean_free_path_along_worst_axis_1e-16_ohm_m2": 63.0}, "ground_state": {"method": "r²SCAN+rVV10", "program": "dft", "energy_above_hull_meV_per_atom": 26, "magnetic_order": "none"}, "notes_on_the_results": {"notes": ["The plasma frequency is 1.71 eV at 8° from the normal to the bc plane, 1.45 along b and 1.29 at 8° from c, with a root mean square of 1.50. On their own k-mesh, these sums have 0.76 states per eV and atom at the Fermi level.", "The resistivity times λ is 39.5 × 10⁻¹⁶ Ω m² at 5° from the normal to the bc plane, 48.6 along b and 63.0 at 5° from c, with a harmonic mean of 48.6."]}, "run_times": {"this_property": ["r²SCAN+rVV10 single point with band energies, 7 runs (10 atoms, 147 k-points): from 12 s (bands at 72 k-points) to 38 s (bands at 320 k-points) on 16 vCPUs, summing to 2.8 min.", "BoltzTraP2, band interpolation and Boltzmann transport, 4 runs (10 atoms, 4 bands): from 3 s (72 irreducible k-points) to 6 s (1,248 irreducible k-points) on 4 vCPUs (AMD EPYC), summing to 15 s.", "Together these used 46 vCPU-minutes."]}}